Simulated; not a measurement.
{"formula": "BaCu5AuP2", "space_group": "P4/mmm", "property": "Bader charges", "method": {"name": "r²SCAN, with Bader's analysis of the density", "program": "our DFT code", "known_error": "In our tests on over 100 crystals, our DFT code's and VASP's mean charges of an element differed by 0.01 e in the median, and by about 0.3 e at most, in perchlorates, where our DFT code's match a calculation with all the electrons."}, "notes": ["Sites are numbered by element in the order of the structure's list, and are given only where an element's atoms differ by 0.05 e or more.", "A Bader charge is not an oxidation state: in a salt it's usually smaller, and in an alloy it also counts how the atoms share the space.", "Our own script averages the atoms' charges, and gives any maximum of the density on a bond between two like atoms of a non-metal or metalloid to those atoms.", "Electrons between the atoms, as in an electride, count as an atom's unless the density has a maximum there.", "The values leave out spin–orbit coupling."], "structure": {"cell": {"a": 4.133, "c": 8.869}, "sites": [["Ba", "1a", 0, 0, 0], ["Cu", "1d", 0.5, 0.5, 0.5], ["Cu", "4i", 0, 0.5, 0.3174], ["Au", "1b", 0, 0, 0.5], ["P", "2h", 0.5, 0.5, 0.2085]], "relaxed_in": "r²SCAN", "starting_structure": "a calculated one, made by putting other elements into a structure from the Materials Project or the Crystallography Open Database and relaxing it with the learned potential PET-OMat"}, "values": {"mean_charges_e": {"Ba": 1.36, "Cu": 0.23, "Au": -0.62, "P": -0.95}, "charges_of_unlike_sites_e": {"Cu1": 0.27, "Cu2": 0.22}, "mean_basin_volumes_Å3": {"Ba": 26.1, "Cu": 12.3, "Au": 19.8, "P": 22.1}}, "ground_state": {"method": "r²SCAN", "program": "our DFT code", "energy_above_hull_meV_per_atom": 0, "magnetic_order": "none"}, "run_times": {"this_property": ["Our DFT code, r²SCAN single point with Bader charges (9 atoms, 576 k-points): 27 s on 4 vCPUs (AMD EPYC)."]}}